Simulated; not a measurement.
{"formula": "Li2PtS2", "space_group": "Immm", "property": "band gap", "method": {"name": "HSE06, without phonons or spin–orbit coupling, but for the values that name the coupling", "program": "dft", "known_error": "In our tests on nine compounds of Pd, Pt or Ir without moments, none an oxide, fluoride or chloride, HSE06 missed the measured gap by 0.3 eV on average, either way."}, "notes": ["HSE06's band edges were sought on its k-mesh, at points where the ground state's bands lie at or near their edges, and where its own levels pointed to a narrower gap. So a place that symmetry doesn't fix is usually taken from those bands, and is only rough.", "The change that spin–orbit coupling makes to the gap is from HSE06 made self-consistent with it.", "Coordinates of k are in the reciprocal axes of the conventional cell."], "structure": {"cell": {"a": 3.469, "b": 4.054, "c": 11.922}, "sites": [["Li", "4i", 0, 0, 0.3424], ["Pt", "2b", 0, 0.5, 0.5], ["S", "4i", 0, 0, 0.1324]], "relaxed_in": "r²SCAN", "starting_structure": "a calculated one from the Alexandria database"}, "values": {"band_gap_eV": 1.66, "gap_type": "indirect", "valence_top_at": "zone-boundary point k = (0, 0, 1)", "conduction_bottom_at": "near k = (0.27, 0, 1)", "least_direct_gap_eV": 2.31, "least_direct_gap_at": "near k = (0.22, 0, 1)", "band_gap_with_spin_orbit_eV": 1.71, "least_direct_gap_with_spin_orbit_eV": 2.34}, "ground_state": {"method": "r²SCAN", "program": "dft", "energy_above_hull_meV_per_atom": 57, "band_gap_eV": 0.83, "band_gap_with_spin_orbit_eV": 0.87, "magnetic_order": "none"}, "run_times": {"this_property": ["HSE06 single point with band energies, 2 runs (5 atoms): 3 s (48 k-points, bands at 2 k-points) and 15 s (243 k-points, bands at 5 k-points) on 16 vCPUs.", "HSE06+SOC single point with band energies (5 atoms, 48 k-points, bands at 2 k-points): 25 s on 16 vCPUs (Intel Xeon).", "Together these used 11 vCPU-minutes."]}}